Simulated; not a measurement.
{"formula": "Cs3PO4", "space_group": "Pnma", "property": "phonon spectrum", "method": {"name": "harmonic phonons by finite displacements in r²SCAN", "program": "The DFT code for the forces and phonopy 4.13 for the interpolation, with our own scripts for the force constants and sums", "known_error": "In our tests of r²SCAN on insulators without moments, the highest optical frequency at Γ, without any longitudinal shift, was typically 1.3% from the measured one (91 crystals) and the entropy at 298 K 1.2% (62), with nine in ten within about 6 and 4%, but one soft polar mode was 30% too low."}, "notes": ["The force constants are from frozen waves at 8 distinct wavevectors, on a superlattice that is at least 12 Å across.", "The LO–TO splitting is from Born charges and ε∞ found by perturbation theory with r²SCAN.", "The optical frequencies at Γ are without the shift of the longitudinal modes.", "The sums over the modes are given whether or not the crystal survives to each temperature, and leave out anharmonicity and thermal expansion.", "An instability between the calculated wavevectors could be missed, as could a weak one to a uniform strain.", "The Debye temperature is that of a Debye spectrum with the same mean frequency, and can lie far from the usual one, which rests on the sound waves.", "The dispersion's lines are in the reciprocal axes of the conventional cell, and run from Γ up to the wave that doubles the primitive cell. A point with * is interpolated, which is least sure for the lowest branches, and can make a real mode imaginary. At ζ = 0 the longitudinal modes have their shift for that direction. Only the lowest and the highest modes are listed, and … stands for the rest.", "Wavevectors q are in the reciprocal axes of the conventional cell.", "The remaining notes are on the crystal's structure and ground state.", "The gap in r²SCAN is typically 20 to 30% too narrow, by our tests."], "values": {"has_imaginary_modes": false, "highest_frequency_cm-1": 1034, "optical_frequencies_at_gamma_cm-1": [30, 39, 40, 41, 42, 45, 47, 49, 50, 52, 53, 54, 60, 62, 62, 64, 64, 65, 67, 68, 69, 71, 73, 74, 75, 76, 77, 78, 79, 80, 82, 84, 85, 88, 90, 95, 97, 100, 109, 112, 112, 125, 128, 132, 135, 135, 138, 141, 143, 143, 144, 145, 147, 156, 163, 164, 166, 387, 390, 392, 396, 396, 403, 404, 406, 541, 541, 542, 544, 544, 545, 546, 546, 548, 549, 554, 556, 897, 897, 897, 897, 962, 963, 975, 976, 981, 982, 986, 992, 995, 996, 1004, 1013], "highest_longitudinal_frequency_at_gamma_cm-1": 1034, "frequencies_at_zone_boundary_cm-1": {"q = (1/2, 0, 0)": [24, 24, 25, 25, 35, 35, 41, 41, 48, 48, 48, 48, 53, 53, 54, 54, 58, 58, 62, 62, 68, 68, 71, 71, 71, 71, 72, 72, 78, 78, 79, 79, 79, 79, 85, 85, 91, 91, 100, 100, 109, 109, 111, 111, 132, 132, 132, 132, 135, 135, 139, 139, 148, 148, 150, 150, 159, 159, 186, 186, 387, 387, 399, 399, 399, 399, 401, 401, 541, 541, 543, 543, 544, 544, 548, 548, 552, 552, 554, 554, 897, 897, 897, 897, 969, 969, 977, 977, 987, 987, 987, 987, 1006, 1006, 1012, 1012], "q = (0, 0, 1/2)": [28, 28, 34, 34, 37, 37, 40, 40, 45, 45, 50, 50, 52, 52, 56, 56, 63, 63, 64, 64, 65, 65, 67, 67, 72, 72, 74, 74, 77, 77, 80, 80, 83, 83, 87, 87, 92, 92, 96, 96, 107, 107, 117, 117, 131, 131, 133, 133, 137, 137, 141, 141, 147, 147, 149, 149, 156, 156, 162, 162, 387, 387, 394, 394, 396, 396, 404, 404, 542, 542, 545, 545, 546, 546, 549, 549, 552, 552, 553, 553, 897, 897, 898, 898, 969, 969, 970, 970, 986, 986, 991, 991, 998, 998, 1011, 1011], "q = (1/2, 0, 1/2)": [30, 30, 32, 32, 41, 41, 41, 41, 45, 45, 46, 46, 51, 51, 54, 54, 61, 61, 63, 63, 64, 64, 73, 73, 74, 74, 74, 74, 76, 76, 83, 83, 83, 83, 87, 87, 90, 90, 93, 93, 112, 112, 114, 114, 134, 134, 135, 135, 135, 135, 140, 140, 147, 147, 149, 149, 156, 156, 161, 161, 390, 390, 390, 390, 400, 400, 400, 400, 543, 543, 545, 545, 545, 545, 551, 551, 552, 552, 552, 552, 898, 898, 898, 898, 969, 969, 971, 971, 986, 986, 991, 991, 997, 997, 1011, 1011], "q = (1/2, 1/2, 0)": [30, 30, 30, 30, 39, 39, 39, 39, 44, 44, 44, 44, 58, 58, 58, 58, 62, 62, 62, 62, 70, 70, 70, 70, 75, 75, 75, 75, 79, 79, 79, 79, 88, 88, 88, 88, 93, 93, 93, 93, 108, 108, 108, 108, 130, 130, 130, 130, 142, 142, 142, 142, 145, 145, 145, 145, 173, 173, 173, 173, 391, 391, 391, 391, 403, 403, 403, 403, 542, 542, 542, 542, 546, 546, 546, 546, 553, 553, 553, 553, 897, 897, 897, 897, 970, 970, 970, 970, 979, 979, 979, 979, 1020, 1020, 1020, 1020], "q = (0, 1/2, 0)": [31, 31, 32, 32, 34, 34, 43, 43, 46, 46, 49, 49, 50, 50, 53, 53, 58, 58, 64, 64, 67, 67, 70, 70, 72, 72, 77, 77, 79, 79, 80, 80, 85, 85, 87, 87, 95, 95, 97, 97, 106, 106, 110, 110, 126, 126, 133, 133, 142, 142, 142, 142, 144, 144, 147, 147, 166, 166, 181, 181, 389, 389, 395, 395, 396, 396, 408, 408, 542, 542, 543, 543, 544, 544, 546, 546, 552, 552, 556, 556, 897, 897, 897, 897, 962, 962, 975, 975, 979, 979, 979, 979, 1016, 1016, 1026, 1026], "q = (0, 1/2, 1/2)": [33, 33, 34, 34, 40, 40, 41, 41, 45, 45, 49, 49, 52, 52, 55, 55, 55, 55, 58, 58, 64, 64, 67, 67, 77, 77, 78, 78, 83, 83, 85, 85, 90, 90, 94, 94, 96, 96, 98, 98, 108, 108, 113, 113, 131, 131, 133, 133, 134, 134, 139, 139, 146, 146, 151, 151, 155, 155, 163, 163, 386, 386, 392, 392, 396, 396, 405, 405, 542, 542, 543, 543, 547, 547, 549, 549, 550, 550, 556, 556, 897, 897, 898, 898, 968, 968, 974, 974, 981, 981, 985, 985, 998, 998, 1019, 1019], "q = (1/2, 1/2, 1/2)": [36, 36, 36, 36, 41, 41, 41, 41, 44, 44, 44, 44, 52, 52, 52, 52, 59, 59, 59, 59, 66, 66, 66, 66, 76, 76, 76, 76, 82, 82, 82, 82, 92, 92, 92, 92, 99, 99, 99, 99, 110, 110, 110, 110, 133, 133, 133, 133, 144, 144, 144, 144, 148, 148, 148, 148, 152, 152, 152, 152, 389, 389, 389, 389, 400, 400, 400, 400, 542, 542, 542, 542, 549, 549, 549, 549, 552, 552, 552, 552, 898, 898, 898, 898, 971, 971, 971, 971, 982, 982, 982, 982, 1010, 1010, 1010, 1010]}, "dispersion_cm-1": {"(ζ, 0, 0)": {"ζ = 0": [0, 0, 0, 30, 39, 40, 41, 42, 45, 47, 49, 50, 52, 53, 54, 60, 62, "…", 995, 996, 1004, 1013, 1016], "ζ = 1/4*": [12, 13, 22, 31, 35, 38, 38, 43, 45, 46, 50, 51, 51, 55, 56, 58, "…", 992, 1000, 1007, 1011, 1015], "ζ = 1/2": [24, 24, 25, 25, 35, 35, 41, 41, 48, 48, 48, 48, 53, 53, 54, 54, 58, 58, 62, 62, 68, 68, 71, 71, 71, 71, 72, 72, 79, 79, "…", 977, 977, 987, 987, 987, 987, 1006, 1006, 1012, 1012]}, "(0, ζ, 0)": {"ζ = 0": [0, 0, 0, 30, 39, 40, 41, 42, 45, 47, 49, 50, 52, 53, 54, 60, 62, "…", 995, 996, 1004, 1013, 1034], "ζ = 1/4*": [17, 18, 27, 31, 38, 40, 41, 42, 44, 44, 46, 51, 53, 55, 55, 55, "…", 984, 1009, 1012, 1018, 1032], "ζ = 1/2": [31, 31, 32, 32, 35, 35, 43, 43, 46, 46, 49, 49, 50, 50, 53, 53, 58, 58, 64, 64, 67, 67, 70, 70, 72, 72, 77, 77, 79, 79, "…", 975, 975, 979, 979, 979, 979, 1016, 1016, 1026, 1026]}, "(0, 0, ζ)": {"ζ = 0": [0, 0, 0, 30, 39, 40, 41, 42, 45, 47, 49, 51, 52, 53, 54, 60, 62, "…", 995, 996, 1004, 1013, 1023], "ζ = 1/4*": [22, 22, 31, 32, 37, 38, 40, 42, 42, 45, 46, 48, 51, 53, 53, 61, "…", 994, 995, 1006, 1007, 1019], "ζ = 1/2": [28, 28, 34, 34, 37, 37, 40, 40, 45, 45, 50, 50, 52, 52, 56, 56, 63, 63, 63, 63, 65, 65, 67, 67, 72, 72, 74, 74, 77, 77, 80, 80, "…", 970, 970, 986, 986, 991, 991, 998, 998, 1011, 1011]}}, "density_of_states": {"bin_width_cm-1": 100, "percent_of_modes": [42, 21, 0, 6, 2, 12, 0, 0, 4, 9, 4]}, "mean_frequency_cm-1": 318, "mean_frequency_by_element_cm-1": {"Cs": 67, "P": 611, "O": 432}, "debye_temperature_of_the_mean_frequency_K": 609, "widest_gap_cm-1": 339, "branch_groups": [{"branches": 60, "range_cm-1": [0, 195], "kinetic_energy_percent": {"Cs": 60, "O": 34}}, {"branches": 8, "range_cm-1": [386, 408], "kinetic_energy_percent": {"O": 100}}, {"branches": 12, "range_cm-1": [541, 558], "kinetic_energy_percent": {"O": 78, "P": 22}}, {"branches": 4, "range_cm-1": [897, 898], "kinetic_energy_percent": {"O": 100}}, {"branches": 12, "range_cm-1": [962, 1034], "kinetic_energy_percent": {"O": 55, "P": 45}}], "zero_point_energy_meV_per_atom": 59.1, "vibrational_free_energy_meV_per_atom": {"50 K": 58, "100 K": 52, "200 K": 31, "298 K": 1, "600 K": -128, "1000 K": -353}, "vibrational_entropy_J_per_K_mol_atoms": {"50 K": 6.7, "100 K": 14.9, "200 K": 25.6, "298 K": 32.9, "600 K": 47.9, "1000 K": 59.9}, "isochoric_heat_capacity_J_per_K_mol_atoms": {"50 K": 9.5, "100 K": 13.7, "200 K": 17.3, "298 K": 19.5, "600 K": 22.9, "1000 K": 24.1}, "isochoric_specific_heat_at_298_K_J_per_g_K": 0.316, "mean_on_site_force_constant_N_per_m": {"Cs": 42, "P": 942, "O": 275}, "rms_displacement_along_one_axis_at_298_K_Å": {"Cs": 0.146, "P": 0.111, "O": 0.157}, "rms_displacement_along_one_axis_at_0_K_Å": {"Cs": 0.048, "P": 0.047, "O": 0.073}, "rms_displacement_by_axis_at_298_K_Å": {"Cs": {"a": 0.141, "b": 0.148, "c": 0.149}, "P": {"a": 0.109, "b": 0.11, "c": 0.113}, "O": {"a": 0.146, "b": 0.159, "c": 0.166}}}, "structure": {"cell": {"a": 12.239, "b": 8.933, "c": 6.478}, "sites": [["Cs", "4c", 0.0762, 0.25, 0.1404], ["Cs", "8d", 0.1452, 0.0081, 0.6824], ["P", "4c", 0.3877, 0.25, 0.7737], ["O", "4c", 0.2781, 0.25, 0.8956], ["O", "4c", 0.4837, 0.25, 0.9319], ["O", "8d", 0.1053, 0.6069, 0.1382]], "relaxed_in": "r²SCAN", "starting_structure": "a calculated one from the Materials Project"}, "ground_state": {"method": "r²SCAN", "program": "dft", "energy_above_hull_meV_per_atom": 0, "magnetic_order": "none"}, "notes_on_the_results": {"notes": ["The zone's boundary is listed only where a wave doubles the cell. The softest mode there has 83% of its kinetic energy on Cs and 12% on O, and moves the atoms mostly along c."]}, "run_times": {"this_property": ["r²SCAN single point (32 atoms, 16 k-points): 28 s on 4 vCPUs (AMD EPYC).", "r²SCAN single point, 118 runs: from 8 s (32 atoms, 16 k-points) to 27 s (64 atoms, 8 k-points) on 16 vCPUs, summing to 37 min.", "r²SCAN DFPT permittivity and Born charges with their ground state (32 atoms, 18 k-points, further k-points of its own for the field's response): 31 s on 16 vCPUs (Intel Xeon).", "phonopy, phonon spectrum and thermal properties from given force constants (32 atoms): 6 s on 4 vCPUs (AMD EPYC).", "phonopy, phonon density of states from given force constants (32 atoms): 3 s on 4 vCPUs (AMD EPYC).", "phonopy, phonon dispersion from given force constants (32 atoms): 2 s on 4 vCPUs (AMD EPYC).", "Together these used 10 vCPU-hours."]}}